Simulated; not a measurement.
{"formula": "AgAlSiSe4", "space_group": "I-4", "property": "doping limits", "method": {"name": "r²SCAN+rVV10 supercells of the charged native defects, at one k-point, corrected for their size, and set against HSE06's band edges", "program": "VASP 6.6.1, with our DFT code for the band edges and the permittivity, and pydefect 0.10.1 for the correction", "known_error": "Where two crystals' limits differed by 0.75 eV or more, the one with the lower value had reached the higher measured carrier density in 26 of 26 p-type pairs, mostly against three oxides, and 36 of 47 n-type ones, and in wide gaps the limits can be too hopeful by 0.7 eV or more."}, "notes": ["A limit is the Fermi level at which the first of these native defects costs nothing, and says nothing of whether a dopant dissolves or is shallow.", "The remaining notes are on the crystal's structure and ground state.", "r²SCAN+rVV10 puts Cu's and Ag's filled d levels too high, so such a compound's gap is typically 0.6 to 1.1 eV too narrow, and can close."], "structure": {"cell": {"a": 5.766, "c": 10.184}, "sites": [["Ag", "2a", 0, 0, 0], ["Al", "2c", 0, 0.5, 0.25], ["Si", "2b", 0, 0, 0.5], ["Se", "8g", 0.2166, 0.2304, 0.6354]], "relaxed_in": "r²SCAN+rVV10", "starting_structure": "a guess, made by putting other elements into a structure that a learned potential had relaxed, and scaling its cell"}, "values": {"host_band_gap_eV": 2.94, "p_type_limit_above_valence_band_eV": 0.24, "n_type_limit_below_conduction_band_eV": 1.38, "growth_for_these_limits": "the best for each doping"}, "ground_state": {"method": "r²SCAN+rVV10", "program": "our DFT code", "energy_above_hull_meV_per_atom": 0, "magnetic_order": "none"}, "notes_on_the_results": {"notes": ["The limits are from vacancies of Ag, Al, Si and Se; the vacancy of a whole SiSe₄ ion; interstitial Ag, Al, Si and Se; the antisites Se on Ag, Se on Al, Se on Si, Ag on Se, Al on Se, Al on Ag, Si on Ag, Si on Al, Ag on Al, Al on Si and Si on Se. Net charges are in brackets, with any spin. With its electrons paired, each is taken at its usual charges, or, if it has none, at growing charges of both signs, up to one that is too great for it, and beyond 4 only as far as its ions' full charges lead. Unpaired electrons are tried where one of those states has a level for them. A listed state needn't be the defect's stable one anywhere in the gap, and at a high charge may include carriers that the host traps beside it. No molecular ion was calculated as an interstitial. The supercell has 56 atoms, and its images lie 11.5 Å apart. There, at one mean-value k-point, away from Γ, VASP relaxed 65 defect structures with PBEsol, and then, with r²SCAN+rVV10, each defect's best at each charge that it held. A relaxation stops, often at its first step in the second functional, once it is predicted to gain under 4 meV more in the first or 8 meV in the second, and that gain is counted. One that runs out of steps may have up to 50 meV left. The size correction (after Kumagai and Oba) uses a static permittivity of 8.5 to 8.7 by axis.", "Aligned by the mean electrostatic potential, HSE06's valence-band top lies 0.40 eV below r²SCAN+rVV10's, and its conduction-band bottom 0.19 eV above r²SCAN+rVV10's, whose gap is 2.34 eV with the supercell's settings. The chemical potentials are bounded by the crystal's competing phases, calculated in our DFT code with r²SCAN+rVV10 at 0 K. Any lower form of its own formula is ignored.", "p-type limit: 0.24 eV, counted from the valence-band top into the gap. With the Fermi level there, Si on Al (+) and interstitial Ag (+) cost nothing. This is in the growth that favours p-type doping most, with chemical potentials, counted from the elements at 0 K, of −0.37 eV for Ag, −2.48 eV for Al, −1.52 eV for Si and 0.00 eV for Se, in equilibrium with elemental Se and solid Al₂Se₃ from the Materials Project.", "In that growth, with the Fermi level at the valence-band top, the formation energies, in the order in which the donors would pin it, are −0.24 eV for Si on Al (+), −0.24 eV for interstitial Ag (+), −0.16 eV for Al on Ag (2+), 0.47 eV for interstitial Al (3+), 1.21 eV for Si on Ag (3+), 1.13 eV for Se on Ag (2+, spin 1/2), 2.31 eV for interstitial Si (4+), 0.67 eV for Se on Ag (+), 1.55 eV for Si on Ag (2+, spin 1/2), 2.38 eV for interstitial Si (3+, spin 1/2), 1.61 eV for the Se vacancy (2+), 1.81 eV for Se on Si (2+), 0.91 eV for Se on Al (+), 1.96 eV for interstitial Al (2+, spin 1/2), 3.14 eV for Al on Se (3+), 4.89 eV for the SiSe₄ vacancy (4+), 1.44 eV for Se on Si (+, spin 1/2), 1.54 eV for Al on Ag (+, spin 1/2), 1.89 eV for Ag on Se (+), 3.79 eV for Al on Se (2+, spin 1/2), 5.70 eV for the SiSe₄ vacancy (3+, spin 1/2), 2.61 eV for the Se vacancy (+, spin 1/2) and 4.49 eV for Al on Se (+). Where a defect costs more at a greater charge, by these energies it never takes that charge with the Fermi level in the gap. Si on Al (+) has 4 Se at 2.31 Å, where Al had 4 Se at 2.41 Å.", "n-type limit: 1.38 eV, counted from the conduction-band bottom into the gap. With the Fermi level there, the Ag vacancy (−) costs nothing. This is in the growth that favours n-type doping most, with chemical potentials, counted from the elements at 0 K, of 0.00 eV for Ag, −1.89 eV for Al, −0.56 eV for Si and −0.48 eV for Se, in equilibrium with elemental Ag, solid AgAlSe₂ from the Materials Project and solid Ag₈SiSe₆ from Alexandria.", "In that growth, with the Fermi level at the conduction-band bottom, the formation energies, in the order in which the acceptors would pin it, are −1.38 eV for the Ag vacancy (−), −1.37 eV for Al on Si (−), −2.14 eV for Ag on Al (2−), −2.11 eV for the Al vacancy (3−), −0.58 eV for Ag on Al (−, spin 1/2), −0.80 eV for the Al vacancy (2−, spin 1/2), −0.47 eV for the Si vacancy (4−), −0.14 eV for the Si vacancy (3−, spin 1/2), 0.45 eV for the Se vacancy (2−), 1.10 eV for interstitial Se (2−), 1.68 eV for Ag on Se (3−), 1.47 eV for Si on Se (2−), 1.69 eV for Ag on Se (2−, spin 1/2), 0.89 eV for the Se vacancy (−, spin 1/2), 3.20 eV for Al on Se (3−), 1.33 eV for Ag on Se (−), 3.28 eV for Al on Se (2−, spin 1/2), 1.86 eV for interstitial Se (−, spin 1/2), 1.92 eV for Si on Se (−, spin 1/2) and 3.77 eV for Al on Se (−). Where a defect costs more at a greater charge, by these energies it never takes that charge with the Fermi level in the gap. Around the Ag vacancy (−), its 4 nearest Se (at first 2.64 Å away) move about 0.2 Å inwards.", "HSE06 often falls short in a gap this wide. DD-RSH-CAM, a hybrid whose exact exchange follows the crystal's screening in r²SCAN, puts the band edges 3.5 eV apart, by our DFT code and without spin–orbit coupling. With its edges in place of HSE06's, the same defects would give a p-type limit of 0.49 eV and an n-type limit of 1.66 eV. In our tests on four oxides and nitrides, published n-type limits lay within about 0.2 eV of DD-RSH-CAM's, and three p-type ones between the two hybrids'.", "Se on Ag (3+), Se on Al (3+), Se on Al (2+), Ag on Se (3+), Ag on Se (2+), Al on Se (5+) and Al on Se (4+) are left out, since each doesn't hold that charge here, and takes electrons from the valence band or from distant atoms. Whether a defect holds a charge was tested only in PBEsol or r²SCAN, so a state that is left out might be held with the Fermi level between r²SCAN's band edge and HSE06's. The p-type limit lies beyond r²SCAN's own band edge, so such a state could pin the Fermi level sooner. A hole or an electron in a wide orbital that is made of a band's own states is taken to move with that band's edge from r²SCAN to HSE06. The formation energies above include that change, which is 0.40 eV for Se on Ag (2+, spin 1/2), 0.80 eV for Se on Si (2+) and 0.40 eV for Se on Si (+, spin 1/2)."]}, "run_times": {"this_property": ["Our DFT code, r²SCAN single point, 2 runs (7 atoms): 13 s (245 k-points) and 14 s (4×4×4 k-mesh) on 4 vCPUs (AMD EPYC).", "Our DFT code, r²SCAN single point with band energies, 2 runs (7 atoms, 4×4×4 k-mesh): 12 s (bands at 19 k-points) and 20 s (bands at 63 k-points) on 4 vCPUs (AMD EPYC).", "Our DFT code, HSE06 single point with band energies (7 atoms, 4×4×4 k-mesh, bands at 4 k-points): 25 s on 16 vCPUs (AMD EPYC).", "Our DFT code, r²SCAN single point with band energies (7 atoms, 5×5×5 k-mesh, bands at 4 k-points): 6 s on 4 vCPUs (AMD EPYC).", "Our DFT code, r²SCAN DFPT Γ-point phonons, permittivity and Born charges with their ground state (7 atoms, 5×5×5 k-mesh, further k-points of its own for the field's response): 29 s on 16 vCPUs (Intel Xeon).", "pydefect, finite-size charge corrections, 108 runs: 1 to 3 s each on 4 vCPUs, summing to 3.7 min.", "Our DFT code, r²SCAN DFPT permittivity and Born charges with their ground state (7 atoms, 5×5×5 k-mesh, further k-points of its own for the field's response): 17 s on 16 vCPUs (AMD EPYC).", "Our DFT code, RPA@r²SCAN dielectric matrix at one q-point with its ground state (7 atoms, 4 k-points, 706 empty bands, 150 eV screening cutoff): 18 s on 16 vCPUs (Intel Xeon).", "Our DFT code, DD-RSH-CAM single point (7 atoms, 4×4×4 k-mesh): 44 s on 16 vCPUs (Intel Xeon).", "Our DFT code, DD-RSH-CAM's screened stand-in single point with band energies (7 atoms, 4×4×4 k-mesh, bands at 4 k-points): 61 s on 16 vCPUs (Intel Xeon).", "Its runs, timed or not, include those on the perfect crystal, and any on an element, but not those behind its hull of competing phases."]}}